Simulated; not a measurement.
{"formula": "La2Zn6Ge3", "space_group": "P-62m", "property": "dilute substitutional solute", "of": {"solute": "As"}, "method": {"name": "r²SCAN supercell, relaxed in a fixed cell and corrected for its strain", "program": "dft", "known_error": "In pure non-magnetic metals, plain r²SCAN missed 22 measured heats of solution by 0.13 eV on average and up to 0.5, 32 changes of volume by 0.6 Å³ and up to 3.8, with transition metals' the worst, and 18 bindings with a vacancy by 0.07 eV and up to 0.2, and all three heats at saturation were 0.3 to 0.7 eV too high; no compound was checked."}, "notes": ["One atom of As took the place of one of Ge or Zn or La in a supercell of 66 atoms that repeats every 11.3 Å, and the atoms were relaxed in the fixed cell. Each of four unlike sites was calculated.", "An element's sites are numbered in the order in which the structure lists them."], "values": {"replaces": "Ge", "heat_of_solution_from_its_element_eV": -0.52, "chemical_potential_of_the_replaced_atom_for_that_heat_from_its_element_eV": -0.32, "heat_of_solution_at_saturation_eV": 0.85, "change_of_volume_Å3_per_solute_atom": 0.8}, "structure": {"cell": {"a": 7.673, "c": 4.136}, "sites": [["La", "2c", "1/3", "2/3", 0], ["Zn", "3f", 0.1873, 0, 0], ["Zn", "3g", 0.7111, 0, 0.5], ["Ge", "3g", 0.377, 0, 0.5]], "relaxed_in": "r²SCAN", "starting_structure": "a measured one from the Crystallography Open Database"}, "ground_state": {"method": "r²SCAN", "program": "dft", "energy_above_hull_meV_per_atom": 0, "magnetic_order": "none"}, "notes_on_the_results": {"notes": ["Its heat of solution on Ge is −0.52 eV, counted from black As (space group Cmce, not its usual form), so dissolving it gives off heat. That is for the growth of the host that favours the solute most, with a chemical potential, counted from the element at 0 K, of −0.32 eV for Ge, in equilibrium with solid LaZn₃Ge from Alexandria. The heat would be 0.97 eV on Zn2, 1.24 eV on Zn1 and 1.58 eV on La, in the growth that favours each. So those differences needn't be site preferences. The As prefers the site of Ge to that of Zn2 by 1.53 eV where the host is grown poorest in Ge, the site of Ge to that of Zn2 by 1.23 eV where it is poorest in Zn, and the site of Ge to that of Zn2 by 1.27 eV where it is poorest in La. At saturation the heat on Ge is 0.85 eV, with chemical potentials, counted from the elements at 0 K, of −1.05 eV for As and 0.00 eV for Ge, in equilibrium with elemental Ge, solid LaZn₁₃ from the Materials Project and solid LaAs from the Materials Project. The higher the heat at saturation, the less dissolves.", "With the As on Ge, relaxing moves the nearest atoms: 5 Zn by 0.01 to 0.12 Å outwards. The As ends 0.08 Å off the site, and as nearest neighbours has 5 Zn at 2.59 to 2.74 Å. By the cell's stress and the host's bulk modulus, each atom of As would swell the crystal by 0.8 Å³, or 4% of a mean atom's volume. This state has no moments, and no run started with one on the solute.", "On Zn2 the As would change the volume by +12.2 Å³, ends 0.54 Å off the site, and has 3 Ge at 2.40 to 2.87 Å. On Zn1 it would change the volume by +9.9 Å³, and has 6 Zn at 2.57 to 3.04 Å and 2 Ge at 2.69 to 2.72 Å. On La it would change the volume by +3.1 Å³, ends 1.06 Å off the site, and has 3 Ge at 2.58 Å, 3 Zn at 3.04 Å and 1 La at 3.10 Å.", "No site between the atoms was calculated. Each cell was relaxed again after the As had been pushed 0.3 Å off its place, so that no symmetry could hold it. That gained no more than 0.02 eV. A lower form may still have been missed. Zero-point motion and the entropy of vibrations are left out."]}, "run_times": {"this_property": ["Choice of a supercell: 2 s on 16 vCPUs (AMD EPYC).", "r²SCAN single point, 3 runs (11 atoms, 750 k-points): 47 to 55 s each on 4 vCPUs, summing to 2.5 min.", "r²SCAN single point, 4 runs (66 atoms, 5×5×5 k-mesh): 2.1 to 3.6 min each on 16 vCPUs (AMD EPYC), summing to 13 min.", "r²SCAN relaxation in a fixed cell, 12 runs (66 atoms, 3×3×3 k-mesh): from 53 s (4 steps) to 3.5 min (7 steps) on 16 vCPUs (AMD EPYC), summing to 23 min.", "Together these used 9.8 vCPU-hours.", "Its runs, timed or not, include those on the perfect crystal, but not any shared ones behind its elements' energies and its competing phases."]}}